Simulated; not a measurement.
{"formula": "V3O7", "space_group": "Pmmn", "property": "electric field gradients and quadrupole couplings", "method": {"name": "r²SCAN+U+rVV10 (U = 1 eV on V)", "program": "dft", "known_error": "In our tests on 74 crystals, none a known magnet or with a U, 83 quadrupole couplings lay typically 10% from the measured ones, but small ones can be far off, and in four salts with nearly degenerate d orbitals Fe's Mössbauer splittings were mostly 1.6 to 3 times too large."}, "notes": ["The gradients are for atoms at rest. Vzz is the tensor's principal value of largest size. A coupling is the size of eQVzz/h, for the isotope's tabulated quadrupole moment Q (Stone, IAEA, INDC(NDS)-0833, 2021). A site's number counts its element's sites in the structure's order.", "The gradients are those of the magnetic state, whose order, uneven filling of the orbitals or slight distortion can give a site a gradient or an asymmetry that the structure's symmetry forbids. Where it makes a site's atoms differ, the largest is given. An NQR line leaves out the hyperfine field of that order, which would split it.", "The remaining notes are on the crystal's structure and ground state.", "r²SCAN+U+rVV10 can choose the wrong magnetic order, or give one to a crystal that really has none.", "A U can give moments to a compound with one d electron that really has none, as it does the metal SrVO₃, and VO₂, whose ions really pair."], "caution": "Some of these results are doubtful; see the notes after them.", "structure": {"origin_choice": 2, "cell": {"a": 5.393, "b": 10.659, "c": 4.196}, "sites": [["V", "2a", 0.25, 0.25, 0.119], ["V", "4e", 0.25, 0.5234, 0.8878], ["O", "2a", 0.25, 0.25, 0.4977], ["O", "4e", 0.25, 0.5294, 0.5128], ["O", "8g", 0.0206, 0.1144, 0.9989]], "relaxed_in": "r²SCAN+U+rVV10 (U = 1 eV on V)", "starting_structure": "a calculated one from the Alexandria database"}, "values": {"sites": {"V1": {"Vzz_1e21_V_per_m2": 5.91, "asymmetry": 0.44, "Vzz_axis": "along c (towards a neighbouring O)", "isotope": "51V", "quadrupole_coupling_size_MHz": 7.43, "highest_NQR_line_MHz": 1.56}, "V2": {"Vzz_1e21_V_per_m2": 3.16, "asymmetry": 0.64, "Vzz_axis": "along b", "isotope": "51V", "quadrupole_coupling_size_MHz": 3.97, "highest_NQR_line_MHz": 0.815}, "O1": {"Vzz_1e21_V_per_m2": -0.95, "asymmetry": 0.37, "isotope": "17O", "quadrupole_coupling_size_MHz": 0.585, "highest_NQR_line_MHz": 0.171}, "O2": {"Vzz_1e21_V_per_m2": 0.87, "asymmetry": 0.93, "isotope": "17O", "quadrupole_coupling_size_MHz": 0.54, "highest_NQR_line_MHz": 0.145}, "O3": {"Vzz_1e21_V_per_m2": -5.99, "asymmetry": 0.11, "isotope": "17O", "quadrupole_coupling_size_MHz": 3.71, "highest_NQR_line_MHz": 1.11}}}, "ground_state": {"method": "r²SCAN+U+rVV10", "program": "dft", "energy_above_hull_meV_per_atom": 40, "magnetic_order": "ferromagnetic", "kind_of_order_is_decided_in_this_method": false}, "notes_on_the_results": {"notes": ["By Löwdin's projections, V1's d orbitals hold 3.25 electrons, and dxy + dx²−y² − (dxz + dyz)/2 − dz² is +0.23, with z along the axis of Vzz; V2's d orbitals hold 3.20 electrons, and dxy + dx²−y² − (dxz + dyz)/2 − dz² is +0.21, with z along the axis of Vzz. These counts move charge from anions to cations, so they compare only between sites with like neighbours, and to about 0.03 electron. A positive imbalance makes Vzz more positive, but uneven p orbitals, which aren't counted, often outweigh it.", "Where the asymmetry is near 1, Vzz's sign and axis say little.", "The remaining notes are on the crystal's structure and ground state.", "Another structure of this formula, one from the Materials Project in space group C2/c, lies 36 meV per atom below the crystal.", "The magnetic order is undecided, since the lowest states are too close to rank with confidence.", "The electrons with a U may settle in several states, and this is the lowest that a search found in this cell."]}, "run_times": {"this_property": ["r²SCAN+U+rVV10 single point with electric field gradients (20 atoms, 168 k-points, spin-polarised): 25 s on 16 vCPUs (AMD EPYC).", "r²SCAN+U+rVV10 single point (20 atoms, 168 k-points, spin-polarised): 30 s on 16 vCPUs (AMD EPYC).", "Together these used 15 vCPU-minutes."]}}